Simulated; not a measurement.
{"property": "hyperfine couplings of a paramagnetic defect, as ESR and ENDOR would see them", "host": "cubic BN", "formula": "BN", "defect": "a vacancy of N", "symbol": "v_N", "charge": 0, "spin_S": "1/2", "method": "Every coupling is calculated by DFT, and not measured, in the plane-wave PAW program VASP 6.6.1 (a patched build), with the tensors as in Szász, Hornos, Marsman and Gali (Phys. Rev. B 88, 075202). Each is under its method's name: the screened hybrid HSE06; DD-PBE0, an unscreened hybrid with a share of 1/ε∞ = 0.224 of exact exchange (with ε∞ from r²SCAN in our DFT code); the meta-GGA r²SCAN; or the GGA PBEsol. With less exact exchange a trapped carrier tends to spread further. The cell has 216 sites, on r²SCAN's lattice from our DFT code, with the Γ point alone, a cutoff of 400 eV and the PAW files B and N. The starting structure and the spin came from an earlier search over sites, shapes and spins, in r²SCAN and HSE06 in our DFT code. HSE06 relaxed it at that spin, aiming at forces under 0.05 eV/Å. Each method was then made self-consistent at that one structure and spin, from HSE06's orbitals. The contact term includes VASP's perturbative term for the core's polarisation at B and N, which VASP finds with a GGA's potential in every method. The calculation is scalar-relativistic, with no spin–orbit coupling, and so has no g shift and no orbital term. It has no vibrations either. Nuclear spins, moments and abundances are from EasySpin's table, after Stone (IAEA INDC(NDS)-0658 and 0650).", "lab_check": "For nuclei other than transition-metal guests' own, the method passed its check against 73 measured couplings of 45 centres: HSE06's median error in a coupling's size was 7%, with 65 within 30%. DD-PBE0's was 7%, r²SCAN's 10% and PBEsol's 19%. HSE06's median error in 16 measured quadrupole couplings' sizes was 8%, and 58 of 71 centres had the point group of their source's model. Signs weren't checked, and many of the measured values were read from abstracts or from others' tables. Another 8 measured centres have no finished calculation.", "known_error": "In tests in HSE06 on a few centres, the largest coupling of the atom with the most spin changed by up to 7% in a cell twice as large (5 centres, in SiC, AlN, Si₃N₄ and HfO₂), by up to 3% with a higher cutoff and finer grids (9 centres), and by under 1% when relaxed further (10). In the first two of those tests, weaker couplings changed by up to 11% and 6%. All of those were at the Γ point. For five more centres in smaller cells of InGaZnO₄, In₂O₃ and ZnO, three of them at a mean-value point, the higher cutoff and finer grids changed none by over 4%. In narrower gaps the spin reaches further, and the errors are larger: for Se⁺ in Si, in PBEsol, 512 sites on a mesh changed the nearest Si's coupling by about 20%, and a weaker one by over a factor of two. Each PAW file was tested on a few small radicals or free ions, against all-electron X2C in PySCF in the same functional, with the coupling's operator by our own code. Each isotope below has VASP's error in a for the worst test with s-like spin, and for the worst with pure p or d spin, whose a comes from polarisation alone, where there was such a test. Those errors are percentages of the all-electron HSE06 value, and a positive one lies on the side away from zero. With p or d spin, much of r²SCAN's and PBEsol's difference from HSE06 in a is this error in the core's treatment, so b and the atoms' spins compare the functionals more fairly. The field gradients weren't tested in that way. Quadrupole couplings of B, Zn, Ga, Ge and In may be somewhat off. Searching 61 defects again, with three times the random moves, found a lower state at 7 of their 183 stable charges (4%).", "definitions": "Couplings are for H = S·A·I, with the state's whole spin S, and include the sign of the isotope's magnetic moment. The isotropic part a is the contact term. The axial part b is half of the dipolar principal value of largest size, so an axial tensor has a + 2b along its axis and a − b across it. At g = 2, 28.0 MHz splits a line by 1 mT. Vzz is the electric field gradient's principal value of largest size, and η is |Vxx − Vyy|/|Vzz|. In the methods other than HSE06, b and Vzz are from the principal values whose axes lie nearest to HSE06's. An atom's spin is the net spin, in electrons, of all the space that is nearer to it than to any other atom, so a vacancy's is shared among its neighbours. The parts by angular momentum are those within its PAW sphere, which misses much of a diffuse orbital and can take in some of a neighbour's. Places are in Å from the defect's middle. They and the axes are in the Cartesian frame of the primitive cell below. A small v is a vacancy.", "structure_in_HSE06": {"in_words": "A 4-fold site of N is empty.", "atoms_as_element_x_y_z_spin": ["B -0.87 -0.87 -0.99 0.19", "B 0.87 -0.87 0.99 0.19", "B -0.87 0.87 0.99 0.19", "B 0.87 0.87 -1.00 0.19"]}, "spin_on_all_atoms_by_element": {"HSE06": {"B": 0.85, "N": 0.15}, "DD-PBE0": {"B": 0.85, "N": 0.15}, "r²SCAN": {"B": 0.87, "N": 0.13}, "PBEsol": {"B": 0.84, "N": 0.16}}, "isotopes": {"¹¹B": {"I": "3/2", "γ/2π_MHz/T": 13.663, "Q_barn": 0.04059, "natural_abundance_percent": 80.1, "tests_on_radicals": {"with s-like spin": {"all_electron_a_in_HSE06_MHz": 375, "VASP's_error_percent": {"HSE06": 1, "r²SCAN": 2, "PBEsol": 4}}, "with pure p spin": {"all_electron_a_in_HSE06_MHz": -22.0, "VASP's_error_percent": {"HSE06": 99, "r²SCAN": -81, "PBEsol": 5}}, "VASP's_error_in_b_in_HSE06_percent": 2}}, "¹⁴N": {"I": "1", "γ/2π_MHz/T": 3.078, "Q_barn": 0.02044, "natural_abundance_percent": 99.632, "tests_on_radicals": {"with s-like spin": {"all_electron_a_in_HSE06_MHz": 127, "VASP's_error_percent": {"HSE06": 2, "r²SCAN": 13, "PBEsol": 5}}, "with pure p spin": {"all_electron_a_in_HSE06_MHz": 26.2, "VASP's_error_percent": {"HSE06": 6, "r²SCAN": 67, "PBEsol": 22}}, "VASP's_error_in_b_in_HSE06_percent": 3}}}, "about_the_shells": "No symmetry was imposed on the runs. The approximate point group has those of the crystal's operations that keep the nearby atoms within 0.07 Å (0.2 Å in a flexible network, if its bonds match), and the main spins and their couplings within 15%, in HSE06 or on a mesh if one was run. Spins and tensors are averaged over it, since the supercell and its k-point often have less symmetry than the defect. Where they split like nuclei by more than that, the group found is too low. A shell is the nuclei of one element that lie about as far from the defect's middle and whose principal values match within about 5% of the largest, by symmetry or by chance. Its values are their mean, and its place, neighbours and axis are those of one of them. Only the defect's own atoms, those with the most spin and the most strongly coupled are given, and none that lies nearly as close to the defect's image in the next cell. The values are for one frozen structure, whose spin can be gathered on fewer atoms than ESR finds. A real centre that hops or tunnels between like distortions shows their average, and one on another of the host's sites may differ.", "approximate_point_group": "D2d", "shells": [{"nucleus": "¹¹B", "count": 4, "role": "the one with the most spin in HSE06", "place_Å": "-0.87 0.87 0.99", "neighbours": "3 N at 1.53 to 1.60 Å", "spin_on_each_atom": {"HSE06": 0.189, "DD-PBE0": 0.189, "r²SCAN": 0.193, "PBEsol": 0.185}, "spin_in_its_sphere_in_HSE06": {"s": 0.025, "p": 0.091}, "isotropic_a_MHz": {"HSE06": 114, "DD-PBE0": 114, "r²SCAN": 137, "PBEsol": 109}, "core's_part_of_a_in_HSE06_MHz": -14.8, "axial_b_MHz": {"HSE06": 13.5, "DD-PBE0": 13.5, "r²SCAN": 14.3, "PBEsol": 13.0}, "principal_values_in_HSE06_MHz": [141, 102, 99.4], "axis_of_b_in_HSE06": "0.66 -0.66 -0.35", "quadrupole_coupling_eQVzz/h_MHz": {"HSE06": 0.8, "DD-PBE0": 0.79, "r²SCAN": 0.74, "PBEsol": 0.7}, "η_in_HSE06": 0.96}, {"nucleus": "¹¹B", "count": 8, "place_Å": "2.71 -0.90 2.72", "from_the_nearest_atom_with_the_most_spin_Å": 2.52, "neighbours": "4 N at 1.56 Å", "spin_on_each_atom": {"HSE06": 0.008, "DD-PBE0": 0.008, "r²SCAN": 0.008, "PBEsol": 0.009}, "spin_in_its_sphere_in_HSE06": {"s": 0.002, "p": 0.005}, "isotropic_a_MHz": {"HSE06": 7.49, "DD-PBE0": 7.49, "r²SCAN": 8.48, "PBEsol": 7.34}, "core's_part_of_a_in_HSE06_MHz": -0.76, "axial_b_MHz": {"HSE06": 0.98, "DD-PBE0": 0.98, "r²SCAN": 1.02, "PBEsol": 0.98}, "principal_values_in_HSE06_MHz": [9.45, 6.62, 6.4], "axis_of_b_in_HSE06": "-0.52 0.63 -0.57", "quadrupole_coupling_eQVzz/h_MHz": {"HSE06": 0.06, "DD-PBE0": 0.06, "r²SCAN": 0.06, "PBEsol": 0.06}}, {"nucleus": "¹¹B", "count": 4, "place_Å": "0.91 0.91 2.73", "from_the_nearest_atom_with_the_most_spin_Å": 2.48, "neighbours": "4 N at 1.56 Å", "spin_on_each_atom": {"HSE06": 0.006, "DD-PBE0": 0.006, "r²SCAN": 0.006, "PBEsol": 0.007}, "spin_in_its_sphere_in_HSE06": {"s": 0.001, "p": 0.002}, "isotropic_a_MHz": {"HSE06": 7.38, "DD-PBE0": 7.35, "r²SCAN": 8.38, "PBEsol": 7.02}, "core's_part_of_a_in_HSE06_MHz": -0.09, "axial_b_MHz": {"HSE06": 0.87, "DD-PBE0": 0.87, "r²SCAN": 0.87, "PBEsol": 0.82}, "principal_values_in_HSE06_MHz": [9.12, 6.63, 6.39], "axis_of_b_in_HSE06": "0.25 0.25 0.94", "quadrupole_coupling_eQVzz/h_MHz": {"HSE06": 0.01, "DD-PBE0": 0.01, "r²SCAN": 0.01, "PBEsol": 0.01}}, {"nucleus": "¹⁴N", "count": 8, "place_Å": "1.80 0.01 1.83", "from_the_nearest_atom_with_the_most_spin_Å": 1.53, "neighbours": "4 B at 1.53 to 1.56 Å", "spin_on_each_atom": {"HSE06": 0.016, "DD-PBE0": 0.016, "r²SCAN": 0.015, "PBEsol": 0.016}, "spin_in_its_sphere_in_HSE06": {"s": 0.002, "p": 0.007}, "isotropic_a_MHz": {"HSE06": 6.26, "DD-PBE0": 6.2, "r²SCAN": 7.15, "PBEsol": 5.57}, "core's_part_of_a_in_HSE06_MHz": -0.47, "axial_b_MHz": {"HSE06": 0.94, "DD-PBE0": 0.93, "r²SCAN": 0.93, "PBEsol": 0.91}, "principal_values_in_HSE06_MHz": [8.13, 5.35, 5.3], "axis_of_b_in_HSE06": "0.83 0.02 0.56", "quadrupole_coupling_eQVzz/h_MHz": {"HSE06": 0.21, "DD-PBE0": 0.21, "r²SCAN": 0.22, "PBEsol": 0.21}, "η_in_HSE06": 0.71}, {"nucleus": "¹⁴N", "count": 4, "place_Å": "-1.76 -1.76 -0.01", "from_the_nearest_atom_with_the_most_spin_Å": 1.6, "neighbours": "4 B at 1.56 to 1.60 Å", "spin_on_each_atom": {"HSE06": -0.001, "DD-PBE0": -0.001, "r²SCAN": -0.002, "PBEsol": 0.001}, "isotropic_a_MHz": {"HSE06": -1.59, "DD-PBE0": -1.56, "r²SCAN": -1.95, "PBEsol": -1.2}, "core's_part_of_a_in_HSE06_MHz": -0.05, "axial_b_MHz": {"HSE06": 0.3, "DD-PBE0": 0.3, "r²SCAN": 0.32, "PBEsol": 0.32}, "principal_values_in_HSE06_MHz": [-1.89, -1.88, -0.99], "axis_of_b_in_HSE06": "0.11 0.11 0.99", "quadrupole_coupling_eQVzz/h_MHz": {"HSE06": 0.5, "DD-PBE0": 0.5, "r²SCAN": 0.52, "PBEsol": 0.49}, "η_in_HSE06": 0.41}, {"nucleus": "¹⁴N", "count": 8, "place_Å": "0.00 3.61 -3.61", "from_the_nearest_atom_with_the_most_spin_Å": 3.89, "neighbours": "4 B at 1.56 Å", "spin_on_each_atom": {"HSE06": 0.002, "DD-PBE0": 0.002, "r²SCAN": 0.002, "PBEsol": 0.003}, "spin_in_its_sphere_in_HSE06": {"p": 0.001}, "isotropic_a_MHz": {"HSE06": 0.94, "DD-PBE0": 0.94, "r²SCAN": 1.09, "PBEsol": 0.94}, "core's_part_of_a_in_HSE06_MHz": -0.11, "axial_b_MHz": {"HSE06": 0.16, "DD-PBE0": 0.16, "r²SCAN": 0.17, "PBEsol": 0.17}, "principal_values_in_HSE06_MHz": [1.27, 0.8, 0.76], "axis_of_b_in_HSE06": "0.14 -0.70 0.71", "quadrupole_coupling_eQVzz/h_MHz": {"HSE06": -0.02, "DD-PBE0": -0.02, "r²SCAN": -0.02, "PBEsol": -0.02}}, {"nucleus": "¹⁴N", "count": 2, "place_Å": "0.00 0.00 -3.62", "from_the_nearest_atom_with_the_most_spin_Å": 2.9, "neighbours": "4 B at 1.56 Å", "spin_on_each_atom": {"HSE06": 0.0, "DD-PBE0": 0.0, "r²SCAN": 0.0, "PBEsol": 0.001}, "isotropic_a_MHz": {"HSE06": 0.36, "DD-PBE0": 0.38, "r²SCAN": 0.13, "PBEsol": 0.59}, "core's_part_of_a_in_HSE06_MHz": 0.01, "axial_b_MHz": {"HSE06": 0.15, "DD-PBE0": 0.15, "r²SCAN": 0.15, "PBEsol": 0.15}, "principal_values_in_HSE06_MHz": [0.67, 0.24, 0.19], "axis_of_b_in_HSE06": "0.00 0.00 1.00", "quadrupole_coupling_eQVzz/h_MHz": {"HSE06": -0.1, "DD-PBE0": -0.1, "r²SCAN": -0.1, "PBEsol": -0.1}, "η_in_HSE06": 0.29}], "agreement_between_methods": {"about": "Each is against HSE06. The overlap is 1 − Σ|s − s′|/Σ(|s| + |s′|) over all atoms, and is 1 where their spins are the same. The counts and the mean are over the shells above that have a principal value of 5 MHz or more in HSE06, and the mean is of the changes' sizes, in the principal value whose axis lies nearest to that of HSE06's largest. DD-PBE0 has nearly HSE06's share of exact exchange in this host, so their agreement is little test.", "DD-PBE0": {"overlap_of_the_atoms'_spins": 1.0, "shells_with_the_same_sign_of_a": "4 of 4", "same_strongest_shell": true, "mean_change_in_the_largest_principal_value_percent": 0}, "r²SCAN": {"overlap_of_the_atoms'_spins": 0.98, "shells_with_the_same_sign_of_a": "4 of 4", "same_strongest_shell": true, "mean_change_in_the_largest_principal_value_percent": 13}, "PBEsol": {"overlap_of_the_atoms'_spins": 0.98, "shells_with_the_same_sign_of_a": "4 of 4", "same_strongest_shell": true, "mean_change_in_the_largest_principal_value_percent": 5}}, "host_crystal": {"space_group": "F-43m", "primitive_cell_Å": ["1.8049 -1.8049 0.0000", "-1.8049 0.0000 -1.8049", "1.8049 1.8049 0.0000"], "supercell_matrix": [[-3, 0, 3], [-3, 0, -3], [-3, -6, -3]], "nearest_image_Å": 10.8}, "run_times": ["a rough start in PBEsol or PBEsol+U, an HSE06 relaxation, and the couplings in HSE06 and then in the three other methods, in VASP (215 atoms): 2,323 s on 16 vCPUs (AMD EPYC)."]}